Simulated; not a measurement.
{"formula": "Zr4Fe4Ge7", "space_group": "I4/mmm", "property": "magnetic ground state among collinear orders", "method": {"name": "r²SCAN", "program": "dft", "known_error": "On metals of V to Ni other than oxides and halides in our tests, it told rightly whether a magnet has a net moment or is an antiferromagnet in 82 of 96, made strong magnets' net moments 14% too large on average, and gave moments to 13 of 22 that have no magnetic order. Its competing phases and elements may have used any of our builds. Put on one zero, their energies agreed within 0.13 meV per atom in nine of ten, but about one magnetic run in fifty ended in another state."}, "notes": ["The moments are spins alone, and a site's is that within a sphere whose radius is about 0.4 of its atom's shortest bond.", "Plain r²SCAN's moments in the antiferromagnetic metals that we tested were about right where the measured ones are large, but 1 to 2 μB too high where those are about 2 μB or less. Plain r²SCAN also gives moments, small or large, to many metals that have no magnetic order."], "caution": "Some of these results are doubtful; see the notes after them.", "values": {"magnetic_order": "antiferromagnetic", "kind_of_order_is_decided_in_this_method": true, "net_moment_μB_per_formula_unit": 0.0, "site_moments_μB": {"Fe": [2.31, -2.31]}, "list_of_orders": [{"order": "the ground state's order (spins opposed in none of the Fe–Fe pairs at 2.60 Å, all at 3.91 Å and all at 3.97 Å)", "energy_meV_per_magnetic_atom": -33}, {"order": "spins opposed in none of the Fe–Fe pairs at 2.60 Å, all at 3.91 Å and half at 3.97 Å", "energy_meV_per_magnetic_atom": -30}, {"order": "spins opposed in none of the Fe–Fe pairs at 2.60 Å, all at 3.91 Å and none at 3.97 Å", "energy_meV_per_magnetic_atom": -24}, {"order": "spins opposed in none of the Fe–Fe pairs at 2.60 Å, half at 3.91 Å and half at 3.97 Å", "energy_meV_per_magnetic_atom": -16.2}, {"order": "parallel spins", "energy_meV_per_magnetic_atom": 0}, {"order": "spins opposed in all of the Fe–Fe pairs at 2.60 Å, all at 3.91 Å and all at 3.97 Å", "energy_meV_per_magnetic_atom": 86}]}, "structure": {"cell": {"a": 13.491, "c": 5.179}, "sites": [["Zr", "8h", 0.3633, 0.3633, 0], ["Zr", "8i", 0.1943, 0, 0], ["Fe", "16k", 0.1483, 0.6483, 0.25], ["Ge", "4e", 0, 0, 0.2496], ["Ge", "8h", 0.2055, 0.2055, 0], ["Ge", "8i", 0.407, 0, 0], ["Ge", "8j", 0.2128, 0.5, 0]], "relaxed_in": "r²SCAN", "starting_structure": "a calculated one from the Open Quantum Materials Database"}, "ground_state": {"method": "r²SCAN", "program": "dft", "energy_above_hull_meV_per_atom": 0}, "notes_on_the_results": {"notes": ["By their coarse meshes of k-points, the list's energies can be several meV off.", "Spins are parallel out to 2.59 Å, and opposed in all of the Fe–Fe pairs at 3.88 Å and in all at 4.00 Å.", "This is the lowest state found from 36 collinear starts. The list's distances and energies, per Fe, are from rougher runs with fewer k-points, on the structure relaxed from parallel spins. With the two compared states relaxed and with the full k-points, this state lies 42 meV per Fe below parallel spins. The list leaves out further states, from −12.6 up."]}}